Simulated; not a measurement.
{"formula": "LaMgGa", "space_group": "P-62m", "property": "phonon-limited electrical resistivity", "method": {"name": "An attempt at harmonic phonons and their coupling to the electrons by linear response in r²SCAN, without spin–orbit coupling, and then at the Boltzmann equation, whose result our own script scales to the converged plasma energy", "program": "dft"}, "notes": ["The DFT code relaxed the crystal again in r²SCAN, where its volume is the same. Linear response gave its harmonic phonons and their coupling to the electrons, on a mesh that stands for a supercell 14 Å wide. The electrons' smearing of 0.4 eV, with which the phonons were calculated, can hide a weak charge-density wave. For the sums over the Fermi surface, the phonons and their coupling were interpolated onto a much denser mesh."], "caution": "Some of these results are doubtful; see the notes after them.", "values": {"resistivity_300K_microohm_cm": null}, "structure": {"cell": {"a": 7.582, "c": 4.63}, "sites": [["La", "3f", 0.4234, 0, 0], ["Mg", "3g", 0.7589, 0, 0.5], ["Ga", "1a", 0, 0, 0], ["Ga", "2d", "1/3", "2/3", 0.5]], "relaxed_in": "r²SCAN", "starting_structure": "a measured one from the Crystallography Open Database"}, "ground_state": {"method": "r²SCAN", "program": "dft", "energy_above_hull_meV_per_atom": 0, "magnetic_order": "none"}, "notes_on_the_results": {"notes": ["No value is given. It is a semimetal or a poor metal, with a plasma energy of 1.0 eV in r²SCAN, whose few carriers depend too much on the functional and the mesh.", "The run's numbers follow all the same. They may be far off.", "By the Boltzmann equation, phonons give a perfect crystal 130 μΩ cm at 300 K, as the inverse of its mean conductivity. It is 174 in the plane of a and b, and 86.2 along c.", "Carriers, in r²SCAN: a plasma energy of 1.04 eV, 0.12 states per eV per atom at the Fermi level, and a root mean square speed of 0.29 × 10⁶ m/s. The plasma energy is a root mean square over directions. It is 0.870 in the plane of a and b, and 1.31 along c. The density of states is averaged over much less than 0.1 eV, and a mean over that range differs from it.", "Scattering: λ = 0.12, and λ_tr = 0.13 with each collision counted by how much it turns the current. Half of λ_tr comes from phonons under 13.7 meV. The lifetime, by Drude's formula, is 34.9 fs.", "In μΩ cm, the resistivity is 1207 λ_tr over the square of the plasma energy in eV, times 0.98 for how fully 300 K excites the phonons, and times 0.94 for the rest: the current favours the states that scatter least, and the bands change within kT of the Fermi level. With only the temperature and the phonons' excitation changed, as in Ziman's formula, it rises by 0.349% per K at 300 K, and falls to 25 μΩ cm at 77 K, where that formula errs high. Half of the resistivity at 77 K comes from phonons under 11.9 meV.", "The mean free path, weighted by the current, is 12.5 nm. A square wire 8 nm wide along c, the best of three directions at right angles, would have 133 μΩ cm, if its walls scatter every electron diffusely. That isn't converged, so it isn't among the values.", "By Drude's formula, the resistivity is scaled from the plasma energy on the Fermi surface's mesh to the converged one. The mean free path isn't scaled, and its change with the mesh isn't given. With an eighth of the points on the mesh for the Fermi surface, the resistivity comes out 17% lower, and changes by up to 35% along single directions, and the wire's differs by 214%. That is usually mostly the coarser mesh's own error, and no error bar. The density of states on the mesh for the Fermi surface is 9% below the converged one, so λ is probably about as much too low. The figure that is given for the states at the Fermi level is the converged one, and not the mesh's. The phonons' own mesh wasn't refined. At q = (0, 0, 0.5) and q = (0.5, 0, 0.5) in the reciprocal axes of the cell that is given, where a distortion would double the primitive cell, the phonons are merely interpolated, so an instability there could be missed."], "on_the_method": {"known_error": "In our tests it gave 0.35 to 1.6 times the measured resistivities of 37 compounds, and typically 0.85 times. Those runs had passed the checks that this one failed."}}, "run_times": {"this_property": ["r²SCAN single point, 2 runs (9 atoms): 9 s (45 k-points) and 22 s (539 k-points) on 4 vCPUs (AMD EPYC).", "r²SCAN relaxation (9 atoms, 200 k-points, 2 steps): 18 s on 4 vCPUs (AMD EPYC).", "r²SCAN DFPT electron–phonon coupling with its ground state, Boltzmann resistivity and Eliashberg equations (9 atoms, 96 k-points, 12-point q-mesh, 2,592-point fine k- and q-mesh): 20 min on 60 vCPUs (AMD EPYC).", "Together these used 20 vCPU-hours."]}}